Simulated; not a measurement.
{"series": "insertion in a surface bond, as the face changes (reaction: SiH₂(g) + H* → SiH₃*; crystal: Ge; cover of the other sites: H; at a surface Ge atom)", "what_changes": "the face", "about": "These values are gathered from the members' own records, and the series may have further members that aren't given here. A pair of members is compared in the methods that have both. The methods disagree on it if two put it in opposite orders, each by more than any stated margin, and it's otherwise too close to tell if one is within that margin. Signs are counted likewise. A percentage is null where the mean size is within the margin. Agreement between methods doesn't show that they're right.", "quantities": [{"quantity": "the largest rise on the whole way from the reactants to the products, any desorption included, in eV", "methods_and_checks": ["Plane-wave PAW DFT on slabs in the DFT code, with no zero-point terms. A learned potential proposed the structures, r²SCAN+rVV10 converged them, and any other method is a single point on those. This sort of step hasn't been checked against measurements. Where 17 of our saddles' energies from the gas were set against experiments, mostly for small molecules on silicon and metals, r²SCAN+rVV10 was off by 0.38 eV on average (70% of their mean size), and too low in 16. On the same structures the error was 0.30 eV (55%) in rev-vdW-DF2, 0.28 eV (51%) in RPBE. RPBE has no dispersion term, so can put a state that dispersion binds, as it does a large adsorbed molecule, far too high. The methods' agreement is therefore also counted without it. A value “on a cluster” is a hybrid's on the slab, corrected to the named method on a cluster that is cut from it, and so isn't independent of that hybrid's."], "members": [{"member": "(001)-2×1", "note": "No saddle was found. Its own record lists a doubt.", "r²SCAN+rVV10": 0.0}, {"member": "(110)", "note": "No saddle was found. Its own record lists a doubt.", "r²SCAN+rVV10": 0.0}, {"member": "(111)", "note": "No saddle was found. Its own record lists a doubt.", "r²SCAN+rVV10": 0.0}]}, {"quantity": "the reaction energy, in eV", "methods_and_checks": ["Plane-wave PAW DFT on slabs in the DFT code, with no zero-point terms. A learned potential proposed the structures, r²SCAN+rVV10 converged them, and any other method is a single point on those. This sort of step hasn't been checked against measurements. Where 17 of our saddles' energies from the gas were set against experiments, mostly for small molecules on silicon and metals, r²SCAN+rVV10 was off by 0.38 eV on average (70% of their mean size), and too low in 16. On the same structures the error was 0.30 eV (55%) in rev-vdW-DF2, 0.28 eV (51%) in RPBE. RPBE has no dispersion term, so can put a state that dispersion binds, as it does a large adsorbed molecule, far too high. The methods' agreement is therefore also counted without it. A value “on a cluster” is a hybrid's on the slab, corrected to the named method on a cluster that is cut from it, and so isn't independent of that hybrid's."], "members": [{"member": "(001)-2×1", "note": "Its own record lists a doubt.", "r²SCAN+rVV10": -3.11, "CCSD(T) on a cluster": -2.88, "HSE06-D3(BJ)": -3.16, "rev-vdW-DF2": -2.87, "RPBE": -2.6, "ωB97M-V": -2.82}, {"member": "(110)", "note": "Its own record lists a doubt.", "r²SCAN+rVV10": -3.04, "CCSD(T) on a cluster": -2.82, "HSE06-D3(BJ)": -3.09, "rev-vdW-DF2": -2.79, "RPBE": -2.44, "ωB97M-V": -2.76}, {"member": "(111)", "note": "Its own record lists a doubt.", "r²SCAN+rVV10": -3.11, "CCSD(T) on a cluster": -2.89, "HSE06-D3(BJ)": -3.17, "rev-vdW-DF2": -2.88, "RPBE": -2.57, "ωB97M-V": -2.83}], "agreement": {"margin": 0.03, "all methods but CCSD(T) on a cluster and RPBE": {"on_each_member's_sign": {"agree": 3, "disagree": 0}, "on_each_pair's_order": {"agree": 2, "disagree": 0, "too_close_to_tell": 1}}, "all methods": {"on_each_member's_sign": {"agree": 3, "disagree": 0}, "on_each_pair's_order": {"agree": 2, "disagree": 0, "too_close_to_tell": 1}}, "HSE06-D3(BJ) against r²SCAN+rVV10": {"on_each_member's_sign": {"agree": 3, "disagree": 0}, "on_each_pair's_order": {"agree": 2, "disagree": 0, "too_close_to_tell": 1}, "mean_difference": -0.0533, "mean_absolute_difference_as_percent_of_the_mean_size": 1.7, "mean_absolute_difference_in_changes_between_members_as_percent_of_their_mean_size": 14.3}, "rev-vdW-DF2 against r²SCAN+rVV10": {"on_each_member's_sign": {"agree": 3, "disagree": 0}, "on_each_pair's_order": {"agree": 2, "disagree": 0, "too_close_to_tell": 1}, "mean_difference": 0.24, "mean_absolute_difference_as_percent_of_the_mean_size": 7.8, "mean_absolute_difference_in_changes_between_members_as_percent_of_their_mean_size": 28.6}, "ωB97M-V against r²SCAN+rVV10": {"on_each_member's_sign": {"agree": 3, "disagree": 0}, "on_each_pair's_order": {"agree": 2, "disagree": 0, "too_close_to_tell": 1}, "mean_difference": 0.283, "mean_absolute_difference_as_percent_of_the_mean_size": 9.2, "mean_absolute_difference_in_changes_between_members_as_percent_of_their_mean_size": 14.3}, "CCSD(T) on a cluster against r²SCAN+rVV10": {"on_each_member's_sign": {"agree": 3, "disagree": 0}, "on_each_pair's_order": {"agree": 2, "disagree": 0, "too_close_to_tell": 1}, "mean_difference": 0.223, "mean_absolute_difference_as_percent_of_the_mean_size": 7.2, "mean_absolute_difference_in_changes_between_members_as_percent_of_their_mean_size": 14.3}, "RPBE against r²SCAN+rVV10": {"on_each_member's_sign": {"agree": 3, "disagree": 0}, "on_each_pair's_order": {"agree": 2, "disagree": 0, "too_close_to_tell": 1}, "mean_difference": 0.55, "mean_absolute_difference_as_percent_of_the_mean_size": 17.8, "mean_absolute_difference_in_changes_between_members_as_percent_of_their_mean_size": 128.6}}}]}